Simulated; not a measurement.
{"formula": "Sc2PdAgGa4", "space_group": "Amm2", "property": "electric field gradients and quadrupole couplings", "method": {"name": "r²SCAN", "program": "our DFT code", "known_error": "In our tests on 74 crystals, 83 quadrupole couplings of various elements lay typically 10% from the measured ones, and within 25% four times in five, though small ones can be far off."}, "notes": ["The gradients are for atoms at rest. Vzz is the tensor's principal value of largest size. A coupling is the size of eQVzz/h, for the isotope's tabulated quadrupole moment Q (Stone, IAEA, INDC(NDS)-0833, 2021). A site's number counts its element's sites in the structure's order.", "The gradient at Pd is what is left of large parts that cancel. In our repeats of gradients over 0.3 × 10²¹ V/m² that passed our other checks, our DFT code's and VASP's sizes differed by over a quarter at 3 of 36 sites of Pd and 12 of 55 of Pt."], "caution": "Some of these results are doubtful; see the notes after them.", "structure": {"cell": {"a": 6.416, "b": 4.303, "c": 9.947}, "sites": [["Sc", "2a", 0, 0, 0], ["Sc", "2b", 0.5, 0, 0.1692], ["Pd", "2a", 0, 0, 0.2857], ["Ag", "2b", 0.5, 0, 0.8805], ["Ga", "4c", 0.1976, 0, 0.7057], ["Ga", "4c", 0.2949, 0, 0.4597]], "relaxed_in": "r²SCAN", "starting_structure": "a calculated one from the Open Quantum Materials Database"}, "values": {"sites": {"Sc1": {"Vzz_1e21_V_per_m2": 1.12, "asymmetry": 0.38, "isotope": "45Sc", "quadrupole_coupling_size_MHz": 5.93, "highest_NQR_line_MHz": 1.25}, "Sc2": {"Vzz_1e21_V_per_m2": -0.12, "asymmetry": 0.34, "isotope": "45Sc", "quadrupole_coupling_size_MHz": 0.626, "highest_NQR_line_MHz": 0.133}, "Pd": {"Vzz_1e21_V_per_m2": 3.56, "asymmetry": 0.69, "isotope": "105Pd", "quadrupole_coupling_size_MHz": 56.8, "highest_NQR_line_MHz": 15.8}, "Ag": {"Vzz_1e21_V_per_m2": 3.47, "asymmetry": 0.26}, "Ga1": {"Vzz_1e21_V_per_m2": 4.5, "asymmetry": 0.18, "Vzz_axis": "at 33° to its shortest bond (to Ga)", "isotope": "69Ga", "quadrupole_coupling_size_MHz": 18.6, "highest_NQR_line_MHz": 9.35}, "Ga2": {"Vzz_1e21_V_per_m2": 1.81, "asymmetry": 0.34, "Vzz_axis": "towards a neighbouring Ga", "isotope": "69Ga", "quadrupole_coupling_size_MHz": 7.47, "highest_NQR_line_MHz": 3.8}}}, "ground_state": {"method": "r²SCAN", "program": "our DFT code", "energy_above_hull_meV_per_atom": 48, "magnetic_order": "none"}, "notes_on_the_results": {"notes": ["By Löwdin's projections, Ga1's p orbital along the axis of Vzz holds 0.77 electrons, and the two across it 0.87 each on average; Ga2's p orbital along the axis of Vzz holds 0.79 electrons, and the two across it 0.88 each on average. These counts move charge from anions to cations, so they compare only between sites with like neighbours, and to about 0.03 electron. In our tests an imbalance of under 0.2 electron followed the gradient poorly.", "At Sc1, Sc2, Pd and Ag, a coarser mesh of k-points may change the gradient by up to a quarter, or by 0.04 × 10²¹ V/m² where it is small."]}, "run_times": {"this_property": ["Our DFT code, r²SCAN single point with electric field gradients, 2 runs (8 atoms): 21 s (1,350 k-points) and 44 s (3,000 k-points) on 16 vCPUs (AMD EPYC).", "Our DFT code, r²SCAN single point (8 atoms, 600 k-points): 57 s on 4 vCPUs (AMD EPYC).", "Together these used 21 vCPU-minutes."]}}